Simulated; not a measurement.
{"material": "amorphous Hf₀.₇Nb₀.₃O₁.₅₆N₀.₃₉ on GaN", "family": "amorphous insulators on GaN and silicon carbide", "design": {"channel": "GaN", "host": "Hf", "guest": "Nb", "share": 0.3, "nitrogen": 0.2}, "what": "one periodic stack of amorphous Hf₀.₇Nb₀.₃O₁.₅₆N₀.₃₉ and GaN(0001), with two interfaces", "formula": "Ga120Hf25Nb11H18N135O64", "method": "Quenched from the melt with the learned potential PET-MAD, and partly relaxed in r²SCAN with the channel's inner planes held. The barriers use this stack's line-up, HSE06 edges for the channel, and dielectric-dependent PBE0 edges for the vibrating glass. The channel is two mirrored halves, whose backs are capped with hydrogen and face each other across a gap.", "check_against_measurements": {"summary": "Barriers for holes were compared with 18 photoemission values from three groups, mostly of simple oxides on GaN. A change of insulator within one group's values was 0.63 eV off, against 1.03 eV for predicting no change, but among the metal oxides alone it was hardly better than predicting no change. Barriers for electrons failed the same check (1.6 eV off, no better than no change), and oxynitrides, the interface's own dipole and the other properties are unchecked.", "properties": {"barrier for holes": {"bar": "missed, with an error in a change of 0.63 eV, where 0.5 was allowed and predicting no change gives 1.03", "least_change_taken_as_resolved": "0.65 eV"}}, "failed": {"barrier for electrons": "an error in a change of 1.63 eV, against a bar of 0.50 and 1.60 for predicting no change"}}, "known_limit": "Against 12 measured cases on GaN and SiC, ten of this method's conduction edges were within about 0.8 eV, as often high as low. MgO's was about 3 eV too low, and that of an oxide of Al and Ti 1.5 eV too high. So a change in the barrier for electrons between insulators was no better than predicting none.", "caveats": ["By our own rule, a cell is partly crystallised if its cations' strongest Bragg peak is over half a perfect crystal's. Glassy ones have 0.15 to 0.4 of it, and some lie between.", "The hybrid's gaps of these glasses can miss those of real films by about 2 eV either way. Silica's is 9.9 eV against a measured 8.9 (Afanas'ev and Stesmans, 2000), and MgO's barriers on GaN are 2.3 eV for holes and 0.1 for electrons, against a measured 1.2 and 2.8 (Supardan and colleagues, 2019)."], "against_photoemission": "This very pair wasn't compared. In the check's HfO₂ on GaN, the barrier for holes is 0.31 eV above the median of 2 series of measurements (whose values span 1.3 eV). Nitrogen moves the valence edge, and this design may miss by another amount.", "quench_ps": 13.8, "partly_crystallised": false, "strongest_bragg_peak_of_the_cations": 0.287, "barriers_ev": {"electrons": 0.98, "holes": -0.028}, "r2scan_gap_at_one_k_point_ev": 2.066, "largest_force_left_ev_angstrom": 0.12, "structure_from_learned_potential": {"lattice_angstrom": [[9.567, 5.524, 0.0], [-9.567, 5.524, 0.0], [0.0, 0.0, 46.824]], "sites_fractional": [["Ga", 0.0011, 0.5049, 0.5975], ["Ga", 0.1705, 0.8355, 0.5971], ["Ga", 0.0003, 0.0024, 0.5986], ["Ga", 0.1646, 0.3387, 0.6031], ["Ga", 0.3372, 0.6692, 0.5961], ["Ga", 0.3361, 0.1732, 0.6], ["Ga", 0.4978, 0.5001, 0.6002], ["Ga", 0.6683, 0.835, 0.5999], ["Ga", 0.5028, 0.0029, 0.5983], ["Ga", 0.6718, 0.3386, 0.6], ["Ga", 0.8369, 0.6712, 0.5969], ["Ga", 0.8317, 0.1673, 0.598], ["N", 0.1696, 0.6688, 0.5842], ["N", 0.3379, 0.007, 0.5854], ["N", 0.167, 0.1727, 0.5868], ["N", 0.3305, 0.498, 0.5854], ["N", 0.5044, 0.8361, 0.5847], ["N", 0.5038, 0.3359, 0.5863], ["N", 0.6657, 0.6675, 0.5863], ["N", 0.8329, 0.0001, 0.5856], ["N", 0.6681, 0.1711, 0.585], ["N", 0.8351, 0.504, 0.5845], ["N", 0.0029, 0.8384, 0.5846], ["N", 0.9996, 0.3356, 0.5861], ["Ga", 0.1669, 0.6669, 0.5429], ["Ga", 0.3346, 0.0019, 0.5437], ["Ga", 0.1672, 0.1683, 0.5446], ["Ga", 0.3324, 0.4984, 0.5439], ["Ga", 0.5011, 0.834, 0.5433], ["Ga", 0.5006, 0.3334, 0.5443], ["Ga", 0.6657, 0.6665, 0.5441], ["Ga", 0.833, 0.9995, 0.5437], ["Ga", 0.6669, 0.1677, 0.5436], ["Ga", 0.8331, 0.4998, 0.5432], ["Ga", 0.0004, 0.8342, 0.5432], ["Ga", 0.0009, 0.3336, 0.5441], ["N", 0.0, 0.5, 0.5301], ["N", 0.1667, 0.8333, 0.5301], ["N", 0.0, 0.0, 0.5301], ["N", 0.1667, 0.3333, 0.5301], ["N", 0.3333, 0.6667, 0.5301], ["N", 0.3333, 0.1667, 0.5301], ["N", 0.5, 0.5, 0.5301], ["N", 0.6667, 0.8333, 0.5301], ["N", 0.5, 0.0, 0.5301], ["N", 0.6667, 0.3333, 0.5301], ["N", 0.8333, 0.6667, 0.5301], ["N", 0.8333, 0.1667, 0.5301], ["Ga", 0.0, 0.5, 0.4883], ["Ga", 0.1667, 0.8333, 0.4883], ["Ga", 0.0, 0.0, 0.4883], ["Ga", 0.1667, 0.3333, 0.4883], ["Ga", 0.3333, 0.6667, 0.4883], ["Ga", 0.3333, 0.1667, 0.4883], ["Ga", 0.5, 0.5, 0.4883], ["Ga", 0.6667, 0.8333, 0.4883], ["Ga", 0.5, 0.0, 0.4883], ["Ga", 0.6667, 0.3333, 0.4883], ["Ga", 0.8333, 0.6667, 0.4883], ["Ga", 0.8333, 0.1667, 0.4883], ["N", 0.1667, 0.6667, 0.4746], ["N", 0.3333, 1.0, 0.4746], ["N", 0.1667, 0.1667, 0.4746], ["N", 0.3333, 0.5, 0.4746], ["N", 0.5, 0.8333, 0.4746], ["N", 0.5, 0.3333, 0.4746], ["N", 0.6667, 0.6667, 0.4746], ["N", 0.8333, 1.0, 0.4746], ["N", 0.6667, 0.1667, 0.4746], ["N", 0.8333, 0.5, 0.4746], ["N", 0.0, 0.8333, 0.4746], ["N", 1.0, 0.3333, 0.4746], ["Ga", 0.1667, 0.6667, 0.4328], ["Ga", 0.3333, 1.0, 0.4328], ["Ga", 0.1667, 0.1667, 0.4328], ["Ga", 0.3333, 0.5, 0.4328], ["Ga", 0.5, 0.8333, 0.4328], ["Ga", 0.5, 0.3333, 0.4328], ["Ga", 0.6667, 0.6667, 0.4328], ["Ga", 0.8333, 1.0, 0.4328], ["Ga", 0.6667, 0.1667, 0.4328], ["Ga", 0.8333, 0.5, 0.4328], ["Ga", 0.0, 0.8333, 0.4328], ["Ga", 1.0, 0.3333, 0.4328], ["N", 0.0, 0.5, 0.4191], ["N", 0.1667, 0.8333, 0.4191], ["N", 0.0, 0.0, 0.4191], ["N", 0.1667, 0.3333, 0.4191], ["N", 0.3333, 0.6667, 0.4191], ["N", 0.3333, 0.1667, 0.4191], ["N", 0.5, 0.5, 0.4191], ["N", 0.6667, 0.8333, 0.4191], ["N", 0.5, 0.0, 0.4191], ["N", 0.6667, 0.3333, 0.4191], ["N", 0.8333, 0.6667, 0.4191], ["N", 0.8333, 0.1667, 0.4191], ["Ga", 0.0, 0.5, 0.3773], ["Ga", 0.1667, 0.8333, 0.3773], ["Ga", 0.0, 0.0, 0.3773], ["Ga", 0.1667, 0.3333, 0.3773], ["Ga", 0.3333, 0.6667, 0.3773], ["Ga", 0.3333, 0.1667, 0.3773], ["Ga", 0.5, 0.5, 0.3773], ["Ga", 0.6667, 0.8333, 0.3773], ["Ga", 0.5, 0.0, 0.3773], ["Ga", 0.6667, 0.3333, 0.3773], ["Ga", 0.8333, 0.6667, 0.3773], ["Ga", 0.8333, 0.1667, 0.3773], ["N", 0.1667, 0.6667, 0.3637], ["N", 0.3333, 1.0, 0.3637], ["N", 0.1667, 0.1667, 0.3637], ["N", 0.3333, 0.5, 0.3637], ["N", 0.5, 0.8333, 0.3637], ["N", 0.5, 0.3333, 0.3637], ["N", 0.6667, 0.6667, 0.3637], ["N", 0.8333, 1.0, 0.3637], ["N", 0.6667, 0.1667, 0.3637], ["N", 0.8333, 0.5, 0.3637], ["N", 0.0, 0.8333, 0.3637], ["N", 1.0, 0.3333, 0.3637], ["H", 0.3333, 1.0, 0.3419], ["H", 0.1667, 0.1667, 0.3419], ["H", 0.3333, 0.5, 0.3419], ["H", 0.5, 0.8333, 0.3419], ["H", 0.6667, 0.6667, 0.3419], ["H", 0.6667, 0.1667, 0.3419], ["H", 0.8333, 0.5, 0.3419], ["H", 0.0, 0.8333, 0.3419], ["H", 1.0, 0.3333, 0.3419], ["Ga", 0.9962, 0.4983, 0.9986], ["Ga", 0.1631, 0.8311, 0.9979], ["Ga", 0.0037, 0.9976, 0.9976], ["Ga", 0.1656, 0.3294, 0.0001], ["Ga", 0.3306, 0.6633, 0.0007], ["Ga", 0.3347, 0.1669, 0.0], ["Ga", 0.4998, 0.4998, 0.0014], ["Ga", 0.6627, 0.831, 0.0009], ["Ga", 0.4962, 0.9963, 0.0013], ["Ga", 0.6675, 0.3369, 0.003], ["Ga", 0.8348, 0.667, 0.9976], ["Ga", 0.8302, 0.1649, 0.0072], ["N", 0.1636, 0.6639, 0.0127], ["N", 0.3281, 0.9958, 0.0136], ["N", 0.1657, 0.1639, 0.0133], ["N", 0.3309, 0.4979, 0.0142], ["N", 0.4966, 0.8294, 0.0147], ["N", 0.4999, 0.3349, 0.015], ["N", 0.6688, 0.6672, 0.0137], ["N", 0.8344, 0.9985, 0.0125], ["N", 0.6646, 0.1663, 0.0153], ["N", 0.8355, 0.5028, 0.014], ["N", 0.9985, 0.8311, 0.0133], ["N", 0.9986, 0.3331, 0.0132], ["Ga", 0.1663, 0.6672, 0.0548], ["Ga", 0.3316, 0.9989, 0.0551], ["Ga", 0.1666, 0.1659, 0.055], ["Ga", 0.3334, 0.5001, 0.0557], ["Ga", 0.4993, 0.8324, 0.0559], ["Ga", 0.4993, 0.3334, 0.0561], ["Ga", 0.6678, 0.6663, 0.0553], ["Ga", 0.8342, 0.9979, 0.0558], ["Ga", 0.6649, 0.1665, 0.0569], ["Ga", 0.8346, 0.5018, 0.0554], ["Ga", 1.0, 0.8325, 0.0547], ["Ga", 0.0018, 0.3356, 0.0559], ["N", 0.0, 0.5, 0.0691], ["N", 0.1667, 0.8333, 0.0691], ["N", 0.0, 0.0, 0.0691], ["N", 0.1667, 0.3333, 0.0691], ["N", 0.3333, 0.6667, 0.0691], ["N", 0.3333, 0.1667, 0.0691], ["N", 0.5, 0.5, 0.0691], ["N", 0.6667, 0.8333, 0.0691], ["N", 0.5, 0.0, 0.0691], ["N", 0.6667, 0.3333, 0.0691], ["N", 0.8333, 0.6667, 0.0691], ["N", 0.8333, 0.1667, 0.0691], ["Ga", 0.0, 0.5, 0.1109], ["Ga", 0.1667, 0.8333, 0.1109], ["Ga", 0.0, 0.0, 0.1109], ["Ga", 0.1667, 0.3333, 0.1109], ["Ga", 0.3333, 0.6667, 0.1109], ["Ga", 0.3333, 0.1667, 0.1109], ["Ga", 0.5, 0.5, 0.1109], ["Ga", 0.6667, 0.8333, 0.1109], ["Ga", 0.5, 0.0, 0.1109], ["Ga", 0.6667, 0.3333, 0.1109], ["Ga", 0.8333, 0.6667, 0.1109], ["Ga", 0.8333, 0.1667, 0.1109], ["N", 0.1667, 0.6667, 0.1246], ["N", 0.3333, 1.0, 0.1246], ["N", 0.1667, 0.1667, 0.1246], ["N", 0.3333, 0.5, 0.1246], ["N", 0.5, 0.8333, 0.1246], ["N", 0.5, 0.3333, 0.1246], ["N", 0.6667, 0.6667, 0.1246], ["N", 0.8333, 1.0, 0.1246], ["N", 0.6667, 0.1667, 0.1246], ["N", 0.8333, 0.5, 0.1246], ["N", 0.0, 0.8333, 0.1246], ["N", 1.0, 0.3333, 0.1246], ["Ga", 0.1667, 0.6667, 0.1664], ["Ga", 0.3333, 1.0, 0.1664], ["Ga", 0.1667, 0.1667, 0.1664], ["Ga", 0.3333, 0.5, 0.1664], ["Ga", 0.5, 0.8333, 0.1664], ["Ga", 0.5, 0.3333, 0.1664], ["Ga", 0.6667, 0.6667, 0.1664], ["Ga", 0.8333, 1.0, 0.1664], ["Ga", 0.6667, 0.1667, 0.1664], ["Ga", 0.8333, 0.5, 0.1664], ["Ga", 0.0, 0.8333, 0.1664], ["Ga", 1.0, 0.3333, 0.1664], ["N", 0.0, 0.5, 0.1801], ["N", 0.1667, 0.8333, 0.1801], ["N", 0.0, 0.0, 0.1801], ["N", 0.1667, 0.3333, 0.1801], ["N", 0.3333, 0.6667, 0.1801], ["N", 0.3333, 0.1667, 0.1801], ["N", 0.5, 0.5, 0.1801], ["N", 0.6667, 0.8333, 0.1801], ["N", 0.5, 0.0, 0.1801], ["N", 0.6667, 0.3333, 0.1801], ["N", 0.8333, 0.6667, 0.1801], ["N", 0.8333, 0.1667, 0.1801], ["Ga", 0.0, 0.5, 0.2219], ["Ga", 0.1667, 0.8333, 0.2219], ["Ga", 0.0, 0.0, 0.2219], ["Ga", 0.1667, 0.3333, 0.2219], ["Ga", 0.3333, 0.6667, 0.2219], ["Ga", 0.3333, 0.1667, 0.2219], ["Ga", 0.5, 0.5, 0.2219], ["Ga", 0.6667, 0.8333, 0.2219], ["Ga", 0.5, 0.0, 0.2219], ["Ga", 0.6667, 0.3333, 0.2219], ["Ga", 0.8333, 0.6667, 0.2219], ["Ga", 0.8333, 0.1667, 0.2219], ["N", 0.1667, 0.6667, 0.2355], ["N", 0.3333, 1.0, 0.2355], ["N", 0.1667, 0.1667, 0.2355], ["N", 0.3333, 0.5, 0.2355], ["N", 0.5, 0.8333, 0.2355], ["N", 0.5, 0.3333, 0.2355], ["N", 0.6667, 0.6667, 0.2355], ["N", 0.8333, 1.0, 0.2355], ["N", 0.6667, 0.1667, 0.2355], ["N", 0.8333, 0.5, 0.2355], ["N", 0.0, 0.8333, 0.2355], ["N", 1.0, 0.3333, 0.2355], ["H", 0.3333, 1.0, 0.2573], ["H", 0.1667, 0.1667, 0.2573], ["H", 0.3333, 0.5, 0.2573], ["H", 0.5, 0.8333, 0.2573], ["H", 0.6667, 0.6667, 0.2573], ["H", 0.6667, 0.1667, 0.2573], ["H", 0.8333, 0.5, 0.2573], ["H", 0.0, 0.8333, 0.2573], ["H", 1.0, 0.3333, 0.2573], ["O", 0.6104, 0.9125, 0.8217], ["O", 0.2755, 0.4869, 0.6912], ["O", 0.5946, 0.5532, 0.801], ["O", 0.9862, 0.6385, 0.913], ["O", 0.6398, 0.8174, 0.9615], ["Hf", 0.3093, 0.9486, 0.8835], ["O", 0.1518, 0.1557, 0.6846], ["O", 0.9904, 0.9968, 0.6391], ["N", 0.2054, 0.189, 0.7445], ["O", 0.0138, 0.977, 0.9593], ["O", 0.8965, 0.1644, 0.7925], ["O", 0.666, 0.8244, 0.6412], ["Nb", 0.3887, 0.9156, 0.7123], ["Hf", 0.0572, 0.0058, 0.7182], ["N", 0.5153, 0.6883, 0.91], ["Hf", 0.3197, 0.467, 0.9377], ["Hf", 0.8315, 0.0261, 0.8249], ["O", 0.3156, 0.1765, 0.6403], ["N", 0.8269, 0.6586, 0.9568], ["N", 0.7962, 0.0865, 0.8637], ["Nb", 0.0313, 0.2045, 0.7646], ["N", 0.6182, 0.975, 0.9059], ["O", 0.2398, 0.7646, 0.793], ["Hf", 0.3914, 0.848, 0.8232], ["N", 0.6814, 0.2912, 0.9069], ["Nb", 0.3661, 0.6033, 0.8793], ["Nb", 0.9014, 0.3756, 0.7178], ["N", 0.0111, 0.3236, 0.7391], ["O", 0.0699, 0.8677, 0.746], ["Hf", 0.3364, 0.3483, 0.6661], ["O", 0.3069, 0.4539, 0.8522], ["O", 0.5855, 0.6995, 0.8563], ["N", 0.5159, 0.003, 0.9621], ["O", 0.8065, 0.4272, 0.7446], ["O", 0.3863, 0.7562, 0.7354], ["Hf", 0.4937, 0.8435, 0.9372], ["O", 0.8863, 0.6409, 0.7938], ["O", 0.8256, 0.1509, 0.638], ["O", 0.2766, 0.1352, 0.8491], ["N", 0.5318, 0.9956, 0.6381], ["O", 0.8495, 0.6752, 0.6367], ["Nb", 0.5209, 0.3403, 0.8939], ["Hf", 0.0809, 0.955, 0.8457], ["Hf", 0.7117, 0.4737, 0.7832], ["O", 0.0143, 0.5377, 0.6373], ["O", 0.3756, 0.994, 0.7459], ["Hf", 0.8912, 0.7931, 0.7721], ["O", 0.4958, 0.5187, 0.9617], ["O", 0.0726, 0.9233, 0.8022], ["O", 0.3757, 0.2656, 0.801], ["N", 0.7093, 0.3527, 0.6404], ["O", 0.6653, 0.3158, 0.8088], ["O", 0.8677, 0.8889, 0.8524], ["Hf", 0.2438, 0.2841, 0.8296], ["O", 0.3214, 0.6553, 0.9597], ["Nb", 0.5081, 0.8436, 0.6598], ["Nb", 0.4145, 0.6286, 0.7158], ["Hf", 0.1771, 0.5483, 0.6609], ["N", 0.7681, 0.6049, 0.6864], ["Nb", 0.6669, 0.1265, 0.8819], ["O", 0.0515, 0.1278, 0.8331], ["O", 0.4703, 0.3993, 0.6984], ["O", 0.8196, 0.828, 0.9122], ["O", 0.7707, 0.8438, 0.7971], ["O", 0.4045, 0.1402, 0.906], ["O", 0.3484, 0.6786, 0.6362], ["O", 0.172, 0.3366, 0.9615], ["N", 0.5015, 0.061, 0.8578], ["Hf", 0.1744, 0.9848, 0.6591], ["Hf", 0.1498, 0.6445, 0.9332], ["O", 0.8783, 0.9812, 0.6915], ["Nb", 0.8397, 0.519, 0.6605], ["Hf", 0.2284, 0.9164, 0.778], ["Hf", 0.979, 0.1543, 0.6646], ["O", 0.0104, 0.8586, 0.6851], ["O", 0.5324, 0.3623, 0.8558], ["Hf", 0.0028, 0.8412, 0.9319], ["O", 0.1381, 0.8021, 0.9582], ["N", 0.5609, 0.9937, 0.6919], ["Hf", 0.4861, 0.1937, 0.8272], ["O", 0.6821, 0.3375, 0.9637], ["O", 0.2115, 0.8681, 0.8465], ["O", 0.5352, 0.3559, 0.7543], ["O", 0.1964, 0.3335, 0.7889], ["O", 0.3574, 0.751, 0.8625], ["N", 0.2216, 0.5337, 0.9073], ["O", 0.3147, 0.8276, 0.9154], ["Hf", 0.6535, 0.4639, 0.7177], ["O", 0.9343, 0.0094, 0.7498], ["O", 0.4146, 0.6772, 0.8069], ["Nb", 0.3543, 0.3339, 0.7632], ["Hf", 0.5223, 0.1669, 0.9434], ["O", 0.3797, 0.1876, 0.9626], ["Hf", 0.6614, 0.6717, 0.9377], ["Nb", 0.5869, 0.7088, 0.8156], ["O", 0.3257, 0.7448, 0.6839], ["Hf", 0.8102, 0.7951, 0.6696], ["O", 0.7162, 0.3372, 0.6946], ["O", 0.4653, 0.4752, 0.6383], ["O", 0.742, 0.6316, 0.7475], ["O", 0.4073, 0.5167, 0.7466], ["O", 0.3827, 0.383, 0.9064], ["O", 0.8669, 0.2275, 0.6885], ["Hf", 0.7155, 0.8698, 0.8826], ["O", 0.6618, 0.5153, 0.9121], ["O", 0.5734, 0.7281, 0.693], ["N", 0.1474, 0.3514, 0.6448], ["O", 0.0053, 0.52, 0.6903], ["Hf", 0.6863, 0.1748, 0.6641], ["O", 0.9857, 0.4953, 0.9584], ["O", 0.1146, 0.9285, 0.8932], ["Hf", 0.8132, 0.4828, 0.9335], ["O", 0.1807, 0.8482, 0.6355], ["O", 0.4027, 0.0236, 0.8027], ["O", 0.2866, 0.9861, 0.6924]]}, "structure_after_r2scan": {"lattice_angstrom": [[9.567, 5.524, 0.0], [-9.567, 5.524, 0.0], [0.0, 0.0, 46.824]], "sites_fractional": [["Ga", 0.0012, 0.5053, 0.5977], ["Ga", 0.1693, 0.8355, 0.5972], ["Ga", 0.9999, 0.0026, 0.5987], ["Ga", 0.164, 0.3388, 0.6031], ["Ga", 0.3367, 0.6695, 0.5964], ["Ga", 0.3348, 0.1724, 0.6003], ["Ga", 0.497, 0.4996, 0.6006], ["Ga", 0.6683, 0.835, 0.5997], ["Ga", 0.5027, 0.0034, 0.5982], ["Ga", 0.6718, 0.339, 0.6004], ["Ga", 0.8365, 0.6714, 0.5973], ["Ga", 0.8315, 0.1675, 0.598], ["N", 0.1694, 0.6693, 0.5842], ["N", 0.337, 0.0066, 0.5854], ["N", 0.1668, 0.1727, 0.5867], ["N", 0.3307, 0.4988, 0.5856], ["N", 0.5042, 0.8361, 0.5847], ["N", 0.5031, 0.3357, 0.5865], ["N", 0.6653, 0.6671, 0.5863], ["N", 0.8327, 0.0005, 0.5854], ["N", 0.6683, 0.1717, 0.585], ["N", 0.8353, 0.5048, 0.5847], ["N", 0.0019, 0.8382, 0.5846], ["N", 0.999, 0.3359, 0.586], ["Ga", 0.1669, 0.6669, 0.543], ["Ga", 0.3344, 0.0018, 0.5439], ["Ga", 0.167, 0.1684, 0.5447], ["Ga", 0.3323, 0.4985, 0.5441], ["Ga", 0.5011, 0.8339, 0.5434], ["Ga", 0.5006, 0.3335, 0.5445], ["Ga", 0.6656, 0.6663, 0.5442], ["Ga", 0.833, 0.9997, 0.5437], ["Ga", 0.667, 0.1678, 0.5437], ["Ga", 0.8332, 0.5, 0.5434], ["Ga", 0.0002, 0.8342, 0.5433], ["Ga", 0.0009, 0.3337, 0.5442], ["N", 0.0, 0.5, 0.5301], ["N", 0.1667, 0.8333, 0.5301], ["N", 0.0, 0.0, 0.5301], ["N", 0.1667, 0.3333, 0.5301], ["N", 0.3333, 0.6667, 0.5301], ["N", 0.3333, 0.1667, 0.5301], ["N", 0.5, 0.5, 0.5301], ["N", 0.6667, 0.8333, 0.5301], ["N", 0.5, 0.0, 0.5301], ["N", 0.6667, 0.3333, 0.5301], ["N", 0.8333, 0.6667, 0.5301], ["N", 0.8333, 0.1667, 0.5301], ["Ga", 0.0, 0.5, 0.4883], ["Ga", 0.1667, 0.8333, 0.4883], ["Ga", 0.0, 0.0, 0.4883], ["Ga", 0.1667, 0.3333, 0.4883], ["Ga", 0.3333, 0.6667, 0.4883], ["Ga", 0.3333, 0.1667, 0.4883], ["Ga", 0.5, 0.5, 0.4883], ["Ga", 0.6667, 0.8333, 0.4883], ["Ga", 0.5, 0.0, 0.4883], ["Ga", 0.6667, 0.3333, 0.4883], ["Ga", 0.8333, 0.6667, 0.4883], ["Ga", 0.8333, 0.1667, 0.4883], ["N", 0.1667, 0.6667, 0.4746], ["N", 0.3333, 1.0, 0.4746], ["N", 0.1667, 0.1667, 0.4746], ["N", 0.3333, 0.5, 0.4746], ["N", 0.5, 0.8333, 0.4746], ["N", 0.5, 0.3333, 0.4746], ["N", 0.6667, 0.6667, 0.4746], ["N", 0.8333, 1.0, 0.4746], ["N", 0.6667, 0.1667, 0.4746], ["N", 0.8333, 0.5, 0.4746], ["N", 0.0, 0.8333, 0.4746], ["N", 1.0, 0.3333, 0.4746], ["Ga", 0.1667, 0.6667, 0.4328], ["Ga", 0.3333, 1.0, 0.4328], ["Ga", 0.1667, 0.1667, 0.4328], ["Ga", 0.3333, 0.5, 0.4328], ["Ga", 0.5, 0.8333, 0.4328], ["Ga", 0.5, 0.3333, 0.4328], ["Ga", 0.6667, 0.6667, 0.4328], ["Ga", 0.8333, 1.0, 0.4328], ["Ga", 0.6667, 0.1667, 0.4328], ["Ga", 0.8333, 0.5, 0.4328], ["Ga", 0.0, 0.8333, 0.4328], ["Ga", 1.0, 0.3333, 0.4328], ["N", 0.0, 0.5, 0.4191], ["N", 0.1667, 0.8333, 0.4191], ["N", 0.0, 0.0, 0.4191], ["N", 0.1667, 0.3333, 0.4191], ["N", 0.3333, 0.6667, 0.4191], ["N", 0.3333, 0.1667, 0.4191], ["N", 0.5, 0.5, 0.4191], ["N", 0.6667, 0.8333, 0.4191], ["N", 0.5, 0.0, 0.4191], ["N", 0.6667, 0.3333, 0.4191], ["N", 0.8333, 0.6667, 0.4191], ["N", 0.8333, 0.1667, 0.4191], ["Ga", 0.0, 0.5, 0.3773], ["Ga", 0.1667, 0.8333, 0.3773], ["Ga", 0.0, 0.0, 0.3773], ["Ga", 0.1667, 0.3333, 0.3773], ["Ga", 0.3333, 0.6667, 0.3773], ["Ga", 0.3333, 0.1667, 0.3773], ["Ga", 0.5, 0.5, 0.3773], ["Ga", 0.6667, 0.8333, 0.3773], ["Ga", 0.5, 0.0, 0.3773], ["Ga", 0.6667, 0.3333, 0.3773], ["Ga", 0.8333, 0.6667, 0.3773], ["Ga", 0.8333, 0.1667, 0.3773], ["N", 0.1667, 0.6667, 0.3637], ["N", 0.3333, 1.0, 0.3637], ["N", 0.1667, 0.1667, 0.3637], ["N", 0.3333, 0.5, 0.3637], ["N", 0.5, 0.8333, 0.3637], ["N", 0.5, 0.3333, 0.3637], ["N", 0.6667, 0.6667, 0.3637], ["N", 0.8333, 1.0, 0.3637], ["N", 0.6667, 0.1667, 0.3637], ["N", 0.8333, 0.5, 0.3637], ["N", 0.0, 0.8333, 0.3637], ["N", 1.0, 0.3333, 0.3637], ["H", 0.3333, 1.0, 0.3419], ["H", 0.1667, 0.1667, 0.3419], ["H", 0.3333, 0.5, 0.3419], ["H", 0.5, 0.8333, 0.3419], ["H", 0.6667, 0.6667, 0.3419], ["H", 0.6667, 0.1667, 0.3419], ["H", 0.8333, 0.5, 0.3419], ["H", 0.0, 0.8333, 0.3419], ["H", 1.0, 0.3333, 0.3419], ["Ga", 0.9962, 0.4967, 0.9986], ["Ga", 0.1626, 0.8292, 0.9979], ["Ga", 0.0043, 0.9961, 0.9973], ["Ga", 0.1662, 0.3285, 0.9999], ["Ga", 0.3307, 0.6617, 0.0006], ["Ga", 0.3355, 0.1651, 0.9998], ["Ga", 0.4994, 0.4988, 0.0012], ["Ga", 0.6627, 0.8293, 0.0005], ["Ga", 0.4965, 0.9946, 0.0013], ["Ga", 0.6677, 0.3354, 0.0026], ["Ga", 0.8348, 0.6656, 0.9973], ["Ga", 0.8301, 0.1638, 0.0067], ["N", 0.1638, 0.6624, 0.0128], ["N", 0.3283, 0.9941, 0.0137], ["N", 0.1665, 0.1628, 0.0131], ["N", 0.3312, 0.4968, 0.0143], ["N", 0.497, 0.8277, 0.0146], ["N", 0.5005, 0.334, 0.0147], ["N", 0.6685, 0.6658, 0.0136], ["N", 0.8346, 0.9974, 0.0123], ["N", 0.6647, 0.1653, 0.0153], ["N", 0.8356, 0.5013, 0.014], ["N", 0.9987, 0.83, 0.0133], ["N", 0.999, 0.3316, 0.0133], ["Ga", 0.1664, 0.667, 0.0547], ["Ga", 0.3314, 0.9987, 0.055], ["Ga", 0.1667, 0.1656, 0.0548], ["Ga", 0.3334, 0.5001, 0.0555], ["Ga", 0.4993, 0.8322, 0.0557], ["Ga", 0.4995, 0.3335, 0.0558], ["Ga", 0.6677, 0.6662, 0.055], ["Ga", 0.8341, 0.9977, 0.0554], ["Ga", 0.665, 0.1665, 0.0567], ["Ga", 0.8345, 0.5017, 0.0552], ["Ga", 0.9999, 0.8324, 0.0545], ["Ga", 0.0018, 0.3354, 0.0557], ["N", 0.0, 0.5, 0.0691], ["N", 0.1667, 0.8333, 0.0691], ["N", 0.0, 0.0, 0.0691], ["N", 0.1667, 0.3333, 0.0691], ["N", 0.3333, 0.6667, 0.0691], ["N", 0.3333, 0.1667, 0.0691], ["N", 0.5, 0.5, 0.0691], ["N", 0.6667, 0.8333, 0.0691], ["N", 0.5, 0.0, 0.0691], ["N", 0.6667, 0.3333, 0.0691], ["N", 0.8333, 0.6667, 0.0691], ["N", 0.8333, 0.1667, 0.0691], ["Ga", 0.0, 0.5, 0.1109], ["Ga", 0.1667, 0.8333, 0.1109], ["Ga", 0.0, 0.0, 0.1109], ["Ga", 0.1667, 0.3333, 0.1109], ["Ga", 0.3333, 0.6667, 0.1109], ["Ga", 0.3333, 0.1667, 0.1109], ["Ga", 0.5, 0.5, 0.1109], ["Ga", 0.6667, 0.8333, 0.1109], ["Ga", 0.5, 0.0, 0.1109], ["Ga", 0.6667, 0.3333, 0.1109], ["Ga", 0.8333, 0.6667, 0.1109], ["Ga", 0.8333, 0.1667, 0.1109], ["N", 0.1667, 0.6667, 0.1246], ["N", 0.3333, 1.0, 0.1246], ["N", 0.1667, 0.1667, 0.1246], ["N", 0.3333, 0.5, 0.1246], ["N", 0.5, 0.8333, 0.1246], ["N", 0.5, 0.3333, 0.1246], ["N", 0.6667, 0.6667, 0.1246], ["N", 0.8333, 1.0, 0.1246], ["N", 0.6667, 0.1667, 0.1246], ["N", 0.8333, 0.5, 0.1246], ["N", 0.0, 0.8333, 0.1246], ["N", 1.0, 0.3333, 0.1246], ["Ga", 0.1667, 0.6667, 0.1664], ["Ga", 0.3333, 1.0, 0.1664], ["Ga", 0.1667, 0.1667, 0.1664], ["Ga", 0.3333, 0.5, 0.1664], ["Ga", 0.5, 0.8333, 0.1664], ["Ga", 0.5, 0.3333, 0.1664], ["Ga", 0.6667, 0.6667, 0.1664], ["Ga", 0.8333, 1.0, 0.1664], ["Ga", 0.6667, 0.1667, 0.1664], ["Ga", 0.8333, 0.5, 0.1664], ["Ga", 0.0, 0.8333, 0.1664], ["Ga", 1.0, 0.3333, 0.1664], ["N", 0.0, 0.5, 0.1801], ["N", 0.1667, 0.8333, 0.1801], ["N", 0.0, 0.0, 0.1801], ["N", 0.1667, 0.3333, 0.1801], ["N", 0.3333, 0.6667, 0.1801], ["N", 0.3333, 0.1667, 0.1801], ["N", 0.5, 0.5, 0.1801], ["N", 0.6667, 0.8333, 0.1801], ["N", 0.5, 0.0, 0.1801], ["N", 0.6667, 0.3333, 0.1801], ["N", 0.8333, 0.6667, 0.1801], ["N", 0.8333, 0.1667, 0.1801], ["Ga", 0.0, 0.5, 0.2219], ["Ga", 0.1667, 0.8333, 0.2219], ["Ga", 0.0, 0.0, 0.2219], ["Ga", 0.1667, 0.3333, 0.2219], ["Ga", 0.3333, 0.6667, 0.2219], ["Ga", 0.3333, 0.1667, 0.2219], ["Ga", 0.5, 0.5, 0.2219], ["Ga", 0.6667, 0.8333, 0.2219], ["Ga", 0.5, 0.0, 0.2219], ["Ga", 0.6667, 0.3333, 0.2219], ["Ga", 0.8333, 0.6667, 0.2219], ["Ga", 0.8333, 0.1667, 0.2219], ["N", 0.1667, 0.6667, 0.2355], ["N", 0.3333, 1.0, 0.2355], ["N", 0.1667, 0.1667, 0.2355], ["N", 0.3333, 0.5, 0.2355], ["N", 0.5, 0.8333, 0.2355], ["N", 0.5, 0.3333, 0.2355], ["N", 0.6667, 0.6667, 0.2355], ["N", 0.8333, 1.0, 0.2355], ["N", 0.6667, 0.1667, 0.2355], ["N", 0.8333, 0.5, 0.2355], ["N", 0.0, 0.8333, 0.2355], ["N", 1.0, 0.3333, 0.2355], ["H", 0.3333, 1.0, 0.2573], ["H", 0.1667, 0.1667, 0.2573], ["H", 0.3333, 0.5, 0.2573], ["H", 0.5, 0.8333, 0.2573], ["H", 0.6667, 0.6667, 0.2573], ["H", 0.6667, 0.1667, 0.2573], ["H", 0.8333, 0.5, 0.2573], ["H", 0.0, 0.8333, 0.2573], ["H", 1.0, 0.3333, 0.2573], ["O", 0.6058, 0.9125, 0.8188], ["O", 0.2792, 0.4875, 0.6907], ["O", 0.5905, 0.5558, 0.8004], ["O", 0.987, 0.6343, 0.9132], ["O", 0.6393, 0.8119, 0.9613], ["Hf", 0.31, 0.9379, 0.883], ["O", 0.151, 0.1558, 0.6847], ["O", 0.9889, 0.999, 0.6389], ["N", 0.2049, 0.1884, 0.7449], ["O", 0.0146, 0.974, 0.9592], ["O", 0.8957, 0.1681, 0.7928], ["O", 0.6646, 0.8268, 0.6407], ["Nb", 0.3944, 0.9156, 0.7125], ["Hf", 0.0536, 0.0083, 0.7187], ["N", 0.5118, 0.6782, 0.9099], ["Hf", 0.3207, 0.4629, 0.9369], ["Hf", 0.8303, 0.0244, 0.824], ["O", 0.3126, 0.1743, 0.6402], ["N", 0.8279, 0.6565, 0.9567], ["N", 0.7904, 0.0804, 0.8629], ["Nb", 0.03, 0.2081, 0.7651], ["N", 0.6115, 0.9675, 0.9051], ["O", 0.2385, 0.7702, 0.7914], ["Hf", 0.3887, 0.8521, 0.8221], ["N", 0.6852, 0.2887, 0.9066], ["Nb", 0.3626, 0.6087, 0.879], ["Nb", 0.9009, 0.3776, 0.7177], ["N", 0.0097, 0.3255, 0.7391], ["O", 0.0665, 0.8689, 0.7459], ["Hf", 0.3349, 0.3469, 0.6662], ["O", 0.3087, 0.456, 0.8533], ["O", 0.5843, 0.7079, 0.8555], ["N", 0.5209, 0.999, 0.9624], ["O", 0.804, 0.427, 0.7449], ["O", 0.403, 0.7646, 0.7358], ["Hf", 0.4929, 0.8386, 0.9372], ["O", 0.8838, 0.6421, 0.7944], ["O", 0.825, 0.1514, 0.6377], ["O", 0.2761, 0.1401, 0.849], ["N", 0.5293, 0.9984, 0.638], ["O", 0.846, 0.6757, 0.6371], ["Nb", 0.5204, 0.3344, 0.894], ["Hf", 0.083, 0.9584, 0.8458], ["Hf", 0.7107, 0.4751, 0.7833], ["O", 0.0143, 0.5361, 0.6372], ["O", 0.3752, 0.9965, 0.7449], ["Hf", 0.8893, 0.7929, 0.7723], ["O", 0.4953, 0.5147, 0.9618], ["O", 0.0712, 0.926, 0.802], ["O", 0.3751, 0.2702, 0.8015], ["N", 0.7082, 0.3532, 0.6406], ["O", 0.6648, 0.3182, 0.809], ["O", 0.8698, 0.8911, 0.8527], ["Hf", 0.2419, 0.2873, 0.8296], ["O", 0.3211, 0.6529, 0.96], ["Nb", 0.5083, 0.8473, 0.659], ["Nb", 0.4202, 0.6327, 0.7149], ["Hf", 0.1768, 0.5483, 0.6614], ["N", 0.7672, 0.6028, 0.6867], ["Nb", 0.6626, 0.1208, 0.8812], ["O", 0.0497, 0.1295, 0.8324], ["O", 0.4696, 0.3942, 0.6982], ["O", 0.8199, 0.8242, 0.9124], ["O", 0.7702, 0.8442, 0.7973], ["O", 0.4111, 0.1299, 0.9055], ["O", 0.345, 0.6807, 0.6363], ["O", 0.1738, 0.337, 0.9614], ["N", 0.4996, 0.0578, 0.8563], ["Hf", 0.1725, 0.9834, 0.6598], ["Hf", 0.1494, 0.6405, 0.9336], ["O", 0.8755, 0.9829, 0.6915], ["Nb", 0.8393, 0.521, 0.6606], ["Hf", 0.2276, 0.9232, 0.7773], ["Hf", 0.9777, 0.1534, 0.6642], ["O", 0.0065, 0.8596, 0.6855], ["O", 0.5345, 0.3631, 0.8562], ["Hf", 0.0023, 0.8375, 0.9317], ["O", 0.1375, 0.7987, 0.9586], ["N", 0.5664, 0.9925, 0.6917], ["Hf", 0.4853, 0.1963, 0.827], ["O", 0.6832, 0.3324, 0.9635], ["O", 0.2129, 0.8717, 0.8451], ["O", 0.5335, 0.3573, 0.7549], ["O", 0.1966, 0.3379, 0.7887], ["O", 0.3544, 0.7619, 0.8631], ["N", 0.2203, 0.5307, 0.9071], ["O", 0.3124, 0.8225, 0.9166], ["Hf", 0.6517, 0.4615, 0.7179], ["O", 0.9326, 0.0141, 0.7501], ["O", 0.4035, 0.6729, 0.8084], ["Nb", 0.353, 0.3365, 0.7633], ["Hf", 0.5252, 0.1604, 0.9431], ["O", 0.3827, 0.1793, 0.9626], ["Hf", 0.6609, 0.6656, 0.9374], ["Nb", 0.5798, 0.7101, 0.8148], ["O", 0.3298, 0.742, 0.6853], ["Hf", 0.8038, 0.7931, 0.6705], ["O", 0.7153, 0.3362, 0.695], ["O", 0.4658, 0.4761, 0.6387], ["O", 0.7418, 0.6325, 0.7476], ["O", 0.4071, 0.5174, 0.7454], ["O", 0.379, 0.3676, 0.9077], ["O", 0.8684, 0.2308, 0.6882], ["Hf", 0.7177, 0.8686, 0.8825], ["O", 0.6605, 0.5081, 0.9126], ["O", 0.5826, 0.7282, 0.6927], ["N", 0.1477, 0.3515, 0.6446], ["O", 0.0082, 0.5252, 0.6909], ["Hf", 0.6873, 0.1771, 0.6645], ["O", 0.9852, 0.4909, 0.9588], ["O", 0.117, 0.9222, 0.8927], ["Hf", 0.8136, 0.4771, 0.9331], ["O", 0.1738, 0.8468, 0.6354], ["O", 0.4014, 0.0288, 0.8017], ["O", 0.2893, 0.979, 0.6912]]}, "definitions": "The barrier for holes is the channel's valence edge less the insulator's, and that for electrons is the insulator's conduction edge less the channel's. By our own rule, the glass's valence edge passes over one filled level for every 20 anions, which in oxides usually puts it 0.2 to 0.7 eV under the highest, and with nitrogen can put it further. Its conduction edge passes over up to as many empty levels that are spread over fewer than ten atoms.", "run_times": ["r²SCAN and HSE06 on the channel's crystal (4 atoms): 11 s on 16 vCPUs (Intel Xeon).", "melt, quench and vibrations of the glass with PET-MAD, 6 runs (100 atoms): 852 to 2,712 s each on 4 vCPUs (AMD EPYC, Intel Xeon).", "r²SCAN relaxation of the glass in the DFT code, 6 runs (100 atoms): 165 to 1,984 s each on 16 vCPUs (AMD EPYC, Intel Xeon).", "levels of the glass in the DFT code, once with HSE06 and twice with dielectric-dependent PBE0, 6 runs (100 atoms): 348 to 822 s each on 16 vCPUs (AMD EPYC, Intel Xeon).", "melt and quench of the insulator on the channel with PET-MAD, 10 runs (283 atoms): 808 to 1,957 s each on 16 vCPUs (AMD EPYC, Intel Xeon).", "r²SCAN relaxation of the stack in the DFT code, 10 runs (373 atoms): 467 to 1,221 s each on 16 vCPUs (Intel Xeon)."]}